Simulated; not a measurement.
{"formula": "Cs2KRh(CN)6", "space_group": "P2_1/c", "property": "spin–orbit splittings at the band edges", "method": {"name": "r²SCAN with spin–orbit coupling", "program": "dft", "known_error": "In our tests on 11 semiconductors with no atom heavier than tellurium, r²SCAN's split-off energies were typically 5% under the measured ones (in Carrier and Wei, arXiv:cond-mat/0403409), while its gaps are usually too narrow, and its spin splittings have had only one test against measurement (Sakano et al., arXiv:1205.3005)."}, "notes": ["The bands, and so the gap, were made self-consistent with spin–orbit coupling, with no atom moved.", "The crystal has an inversion, which with time reversal keeps every level twofold, so no band's spins are split.", "Coordinates of k are in the reciprocal axes of the conventional cell.", "The remaining notes are on the crystal's structure and ground state.", "The gap in r²SCAN is typically 20 to 30% too narrow, by our tests."], "values": {"r²SCAN_gap_without_the_coupling_eV": 5.83, "r²SCAN_gap_with_the_coupling_eV": 5.77, "valence_top_at": "zone-boundary point k = (0.5, 0.5, −0.5)", "conduction_bottom_at": "zone-boundary point k = (0.5, 0.5, −0.5)", "valence_spin_splitting_meV": 0, "valence_spin_splitting_coefficient_α_eV_Å": 0, "conduction_spin_splitting_meV": 0, "conduction_spin_splitting_coefficient_α_eV_Å": 0}, "structure": {"cell": {"a": 7.741, "b": 8.268, "c": 13.523, "beta": 124.19}, "sites": [["Cs", "4e", 0.2225, 0.0741, 0.748], ["K", "2a", 0, 0, 0], ["Rh", "2d", 0.5, 0, 0.5], ["C", "4e", 0.2537, 0.1315, 0.465], ["C", "4e", 0.3265, 0.7018, 0.9548], ["C", "4e", 0.4103, 0.0261, 0.33], ["N", "4e", 0.108, 0.2059, 0.4421], ["N", "4e", 0.2234, 0.6828, 0.4276], ["N", "4e", 0.3594, 0.0451, 0.232]], "relaxed_in": "r²SCAN", "starting_structure": "a calculated one from the Open Quantum Materials Database"}, "ground_state": {"method": "r²SCAN", "program": "dft", "energy_above_hull_meV_per_atom": 1, "magnetic_order": "none"}, "notes_on_the_results": {"notes": ["Without the coupling, neither edge is a threefold level that lies clear of the other bands, so no split-off energy is given."]}, "run_times": {"this_property": ["r²SCAN+SOC single point with band energies (32 atoms, 18 k-points, with a search for the band edges): 23 min on 16 vCPUs (AMD EPYC)."]}}